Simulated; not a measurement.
{"formula": "CsGa7", "space_group": "R-3m", "property": "plasma frequency and Fermi velocity", "method": {"name": "r²SCAN", "program": "The DFT code and BoltzTraP2 26.3.1", "known_error": "In our tests on 28 metals, its plasma frequencies missed the measured ones by 13% in the median and were mostly too high, most of all in the magnets Fe and FeSn, at 1.7 and 2.6 times the measured."}, "notes": ["BoltzTraP2 interpolated the bands from 512 irreducible k-points. The sums over the Fermi surface are at 300 K, without spin–orbit coupling. The plasma frequency is Drude's, unscreened. All electrons are taken to have one mean free path λ, which isn't calculated. Correlations that make electrons heavier are left out."], "structure": {"cell": {"a": 6.644, "c": 28.889}, "sites": [["Cs", "6c", 0, 0, 0.1936], ["Ga", "6c", 0, 0, 0.4549], ["Ga", "18h", 0.1329, 0.8671, 0.6848], ["Ga", "18h", 0.1396, 0.8604, 0.0752]], "relaxed_in": "r²SCAN", "starting_structure": "a measured one from the Crystallography Open Database"}, "values": {"plasma_frequency_eV": 2.55, "rms_fermi_velocity_1e5_m_per_s": 5.3, "resistivity_times_mean_free_path_1e-16_ohm_m2": 49.6, "lowest_plasma_frequency_eV": 0.96, "highest_plasma_frequency_eV": 3.04, "resistivity_times_mean_free_path_along_best_axis_1e-16_ohm_m2": 35.9, "resistivity_times_mean_free_path_along_worst_axis_1e-16_ohm_m2": 213}, "ground_state": {"method": "r²SCAN", "program": "dft", "energy_above_hull_meV_per_atom": 0, "magnetic_order": "none"}, "notes_on_the_results": {"notes": ["The plasma frequency is 3.04 eV in the ab plane and 0.96 along c, with a root mean square of 2.55. On their own k-mesh, these sums have 0.20 states per eV and atom at the Fermi level.", "The resistivity times λ is 35.9 × 10⁻¹⁶ Ω m² in the ab plane and 213 along c, with a harmonic mean of 49.6."]}, "run_times": {"this_property": ["r²SCAN single point with band energies, 7 runs (16 atoms, 196 k-points): from 12 s (bands at 28 k-points) to 69 s (bands at 512 k-points) on 16 vCPUs (AMD EPYC), summing to 3.7 min.", "BoltzTraP2, band interpolation and Boltzmann transport, 4 runs (16 atoms, 3 bands): from 4 s (72 irreducible k-points) to 6 s (512 irreducible k-points) on 4 vCPUs (AMD EPYC), summing to 19 s.", "Together these used 61 vCPU-minutes."]}}